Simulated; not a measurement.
{"material": "amorphous Ta₆₉Si₂₁Pb₁₀ oxide", "nominal_atomic_percent": {"O": 69.18, "Pb": 3.08, "Si": 6.47, "Ta": 21.26}, "how_its_cells_were_made": "The learned potential PET-MAD-S 1.6 cooled 6 melts of about 102 atoms (starting temperature 4000 to 4500 K) at 89 to 99 K/ps, with its pressure corrected to DFT's, to 45% of their starting temperature, and then to 300 K in a few ps. VASP, in r²SCAN+rVV10 without spin, then relaxed each glass's atoms and volume at 0 K. Springs kept the hot anions from pairing. So fast a quench leaves more disorder than a real glass has, and the composition may really crystallise or unmix.", "cell": "Number 4 of 6. One cell's values scatter about the glass's.", "atoms_in_the_cell": {"O": 70, "Pb": 3, "Si": 6, "Ta": 22}, "structure": {"method": "A learned potential's quench, last relaxed in r²SCAN+rVV10 by our DFT code.", "cubic_cell_side_angstrom": 11.453, "positions_angstrom": {"O": [[5.31, 2.98, 1.9], [1.4, 2.75, 7.99], [9.45, 7.35, 9.2], [9.88, 6.99, 0.28], [8.74, 9.39, 3.68], [3.85, 9.98, 1.44], [3.0, 4.73, 6.43], [6.29, 5.22, 1.06], [7.03, 4.24, 4.0], [4.19, 6.86, 8.63], [6.62, 2.76, 11.11], [7.27, 7.41, 11.0], [0.09, 8.4, 10.6], [10.63, 5.85, 4.35], [3.13, 0.27, 8.56], [6.75, 0.27, 6.1], [10.13, 8.04, 6.62], [6.2, 9.09, 4.71], [8.27, 6.79, 2.34], [5.58, 0.25, 0.51], [2.78, 8.5, 6.1], [1.04, 2.52, 5.05], [5.81, 4.92, 7.24], [9.8, 0.52, 3.05], [7.12, 9.9, 10.57], [0.11, 5.85, 9.93], [4.66, 9.94, 7.07], [6.95, 0.43, 3.01], [2.68, 7.01, 10.85], [3.8, 2.34, 10.79], [2.66, 11.36, 5.96], [10.95, 2.45, 0.98], [8.19, 7.06, 5.05], [6.7, 9.28, 1.9], [4.77, 8.62, 10.66], [3.46, 2.07, 4.69], [2.63, 9.38, 3.59], [9.02, 9.9, 9.1], [9.59, 9.8, 1.08], [8.51, 5.22, 6.9], [7.08, 6.73, 8.48], [2.3, 5.11, 9.04], [1.22, 3.59, 10.56], [2.26, 0.34, 2.85], [1.18, 9.95, 1.35], [5.0, 4.73, 9.92], [7.58, 4.03, 8.98], [3.95, 3.02, 8.29], [0.78, 10.03, 7.39], [1.22, 1.13, 10.29], [8.08, 0.33, 0.72], [7.03, 9.13, 7.71], [10.58, 3.38, 9.24], [11.21, 5.33, 7.05], [0.2, 11.24, 4.97], [2.1, 6.88, 4.02], [7.64, 0.63, 8.78], [10.42, 0.17, 10.55], [0.78, 5.62, 1.24], [8.68, 4.55, 11.27], [4.09, 4.56, 3.87], [8.93, 2.05, 10.41], [1.45, 4.4, 3.47], [11.4, 7.75, 2.4], [3.34, 4.69, 0.72], [9.39, 10.78, 6.47], [5.83, 6.74, 3.39], [8.11, 2.71, 1.92], [2.76, 8.97, 9.02], [0.44, 8.62, 4.87]], "Pb": [[5.27, 7.8, 6.49], [5.15, 11.14, 4.72], [10.04, 2.76, 3.02]], "Si": [[7.26, 5.22, 7.92], [2.5, 10.29, 2.25], [3.62, 7.84, 9.81], [10.61, 7.1, 10.28], [7.98, 3.37, 10.39], [2.02, 8.37, 4.7]], "Ta": [[8.56, 10.82, 2.48], [2.63, 1.89, 9.26], [5.75, 4.87, 3.01], [0.64, 6.07, 3.15], [7.74, 10.87, 7.33], [11.05, 2.07, 10.69], [1.84, 5.31, 11.18], [1.76, 0.84, 4.65], [0.52, 4.37, 8.49], [4.83, 3.73, 11.44], [2.89, 10.1, 7.5], [5.56, 9.85, 0.51], [7.3, 7.99, 3.68], [11.16, 8.86, 0.95], [11.01, 9.81, 6.1], [8.58, 11.41, 10.33], [9.76, 6.34, 6.01], [6.69, 1.66, 1.55], [2.69, 3.75, 4.83], [8.0, 6.14, 0.65], [7.8, 8.35, 9.35], [4.07, 4.86, 8.1]]}}, "density": {"method": "The volume that VASP's r²SCAN+rVV10 gave after the learned potential's quench.", "known_error": "It was 4% from the measured density (root mean square) in 45 oxide glasses and dense films.", "g_per_cm3": 6.51}, "thermal_conductivity": {"method": "Calculated by the harmonic theory of Allen and Feldman, in r²SCAN+rVV10 without spin, by our plane-wave PAW DFT code. That relaxed the cell's atoms again at its volume, to 0.003 eV/Å, and found its force constants by perturbation theory, at 500 eV and Γ. They were interpolated to 4×4×4 wavevectors, with the long-ranged forces of the Born charges. A mode's diffusivity sums its couplings to the others by the heat flux, and we gave that sum's delta function a Gaussian's standard deviation of 1.1 meV, which is four spacings of the lower half of the modes. The modes have Bose–Einstein statistics, and the structure is frozen at every temperature. Anharmonicity, the long free paths of sound waves, any electrons' heat and a film's interfaces are left out.", "known_error": "It usually reads low, and it failed its check on films. For about 55 bulk oxide glasses at room temperature, it gave a median 0.8 of the measured value, and 0.65 to 1.1 for eight in ten. About a quarter of those were measured as diffusivities, which we multiplied by our own heat capacities. For 19 oxide and nitride films the median was 0.8 too, but that range was 0.5 to 1.6, and it predicted the changes between one laboratory's films no better than assuming none. In–Zn and In–Ga–Zn oxides read 0.45 to 0.75, and no oxide of Hf or Zr could be checked. Other temperatures are nearly unchecked, and the cold values can be much lower still, as Si₃N₄'s was at 100 K.", "at_300_k_w_per_m_k": 0.551, "along_x_y_and_z_at_300_k_w_per_m_k": [0.577, 0.581, 0.496], "by_temperature_w_per_m_k": {"100 K": 0.299, "150 K": 0.394, "200 K": 0.461, "250 K": 0.512, "300 K": 0.551, "400 K": 0.605, "500 K": 0.638, "600 K": 0.659}}, "dielectric_response": {"method": "Perturbation theory in r²SCAN+rVV10 by our DFT code, on a shifted 2×2×2 mesh, with the ions' part from the harmonic modes at Γ. One soft mode can dominate that part in a cell.", "known_error": "These weren't themselves checked against measurements. In 356 oxide cells both constants were a median 2% above those of a method in VASP, whose static constant erred by about 25% against measured oxides. That one was 1.6 to 1.8 times too high for five of nine films with much La or Zr, and only 0.4 to 0.6 of the four highest measured constants, those of Nb₂O₅, SrTa₂O₆, LaLuO₃ and a bismuth borate.", "electronic_dielectric_constant": 3.7, "static_dielectric_constant": 15.3, "mean_born_charges_e": {"O": -2.26, "Pb": 3.22, "Si": 3.86, "Ta": 5.71}}, "run_times": ["r²SCAN+rVV10 relaxation, perturbation theory with a field and Allen–Feldman sums in our DFT code (101 atoms): 624 s on 16 vCPUs (AMD EPYC)."]}